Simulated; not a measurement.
{"formula": "La3IrSn2", "space_group": "Pnma", "property": "electric field gradients and quadrupole couplings", "method": {"name": "r²SCAN", "program": "dft", "known_error": "These runs use's own PAW data, which differ from the ground state's."}, "notes": ["The gradients are for atoms at rest. Vzz is the tensor's principal value of largest size. A coupling is the size of eQVzz/h, for the isotope's tabulated quadrupole moment Q (Stone, IAEA, INDC(NDS)-0833, 2021). A site's number counts its element's sites in the structure's order.", "Spin–orbit coupling is left out, which can move the gradients at and beside Ir and Sn. In our tests it moved some heavy elements' by next to nothing, and Bi's in Bi₂Se₃ by over half."], "caution": "Some of these results are doubtful; see the notes after them.", "values": {"sites": {"La1": {"Vzz_1e21_V_per_m2": 7.54, "asymmetry": 0.41, "isotope": "139La", "quadrupole_coupling_size_MHz": 37.6, "highest_NQR_line_MHz": 7.91}, "La2": {"Vzz_1e21_V_per_m2": -10.2, "asymmetry": 0.13, "isotope": "139La", "quadrupole_coupling_size_MHz": 50.8, "highest_NQR_line_MHz": 10.9}, "La3": {"Vzz_1e21_V_per_m2": 14.6, "asymmetry": 0.21, "isotope": "139La", "quadrupole_coupling_size_MHz": 73.0, "highest_NQR_line_MHz": 15.6}, "Ir": {"Vzz_1e21_V_per_m2": 52.0, "asymmetry": 0.23, "Vzz_axis": "at 79° to its shortest bond (to Sn)", "isotope": "191Ir", "quadrupole_coupling_size_MHz": 1025, "highest_NQR_line_MHz": 517}, "Sn1": {"Vzz_1e21_V_per_m2": 6.95, "asymmetry": 0.98}, "Sn2": {"Vzz_1e21_V_per_m2": 7.78, "asymmetry": 0.57}}}, "structure": {"cell": {"a": 12.978, "b": 4.657, "c": 11.957}, "sites": [["La", "4c", 0.057, 0.25, 0.1265], ["La", "4c", 0.2392, 0.25, 0.7967], ["La", "4c", 0.3834, 0.25, 0.0473], ["Ir", "4c", 0.1212, 0.25, 0.3621], ["Sn", "4c", 0.3015, 0.25, 0.4968], ["Sn", "4c", 0.4945, 0.25, 0.8053]], "relaxed_in": "r²SCAN", "starting_structure": "a calculated one from the Alexandria database"}, "ground_state": {"method": "r²SCAN", "program": "dft", "energy_above_hull_meV_per_atom": 0, "magnetic_order": "none"}, "notes_on_the_results": {"notes": ["By Löwdin's projections in the DFT code, Ir's d orbitals hold 8.08 electrons, and dxy + dx²−y² − (dxz + dyz)/2 − dz² is −0.04, with z along the axis of Vzz. These counts move charge from anions to cations, so they compare only between sites with like neighbours, and to about 0.03 electron. A positive imbalance makes Vzz more positive, but uneven p orbitals, which aren't counted, often outweigh it.", "The gradient at Ir is less sure than the known error says.", "At La1, La2, La3, Sn1 and Sn2, a coarser mesh of k-points may change the gradient by up to a quarter, or by 0.04 × 10²¹ V/m² where it is small.", "Where the asymmetry is near 1, Vzz's sign and axis say little.", "The remaining notes are on the crystal's structure and ground state.", "The ground state's bands, in r²SCAN, touch or overlap only slightly, and that functional can close a real gap."]}, "run_times": {"this_property": ["r²SCAN single point with electric field gradients (24 atoms, 264 k-points): 1.8 min on 16 vCPUs (Intel Xeon).", "r²SCAN single point with electric field gradients on a coarser k-mesh as a check (24 atoms, 126 k-points): 1.7 min on 4 vCPUs (Intel Xeon).", "r²SCAN single point (24 atoms, 126 k-points): 87 s on 16 vCPUs (Intel Xeon).", "Together these used 59 vCPU-minutes."]}}